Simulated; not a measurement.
{"formula": "Y2Rh3IrGe4", "space_group": "P-4m2", "property": "electric field gradients and quadrupole couplings", "method": {"name": "r²SCAN", "program": "dft", "known_error": "These runs use's own PAW data, which differ from the ground state's."}, "notes": ["The gradients are for atoms at rest. Vzz is the tensor's principal value of largest size. A coupling is the size of eQVzz/h, for the isotope's tabulated quadrupole moment Q (Stone, IAEA, INDC(NDS)-0833, 2021). A site's number counts its element's sites in the structure's order.", "Spin–orbit coupling is left out, which can move the gradients at and beside Ir. In our tests it moved some heavy elements' by next to nothing, and Bi's in Bi₂Se₃ by over half."], "caution": "Some of these results are doubtful; see the notes after them.", "values": {"sites": {"Y": {"Vzz_1e21_V_per_m2": -3.41, "asymmetry": 0.07}, "Rh1": {"Vzz_1e21_V_per_m2": -1.93, "asymmetry": 0.0}, "Rh2": {"Vzz_1e21_V_per_m2": -1.96, "asymmetry": 0.0}, "Rh3": {"Vzz_1e21_V_per_m2": -2.07, "asymmetry": 0.0}, "Ir": {"Vzz_1e21_V_per_m2": -3.03, "asymmetry": 0.0, "Vzz_axis": "along c", "isotope": "191Ir", "quadrupole_coupling_size_MHz": 59.7, "highest_NQR_line_MHz": 29.8}, "Ge1": {"Vzz_1e21_V_per_m2": 3.25, "asymmetry": 0.46, "isotope": "73Ge", "quadrupole_coupling_size_MHz": 15.4, "highest_NQR_line_MHz": 2.52}, "Ge2": {"Vzz_1e21_V_per_m2": 4.01, "asymmetry": 0.01, "isotope": "73Ge", "quadrupole_coupling_size_MHz": 19.0, "highest_NQR_line_MHz": 3.16}}}, "structure": {"cell": {"a": 4.115, "c": 10.294}, "sites": [["Y", "2g", 0, 0.5, 0.2519], ["Rh", "1a", 0, 0, 0], ["Rh", "1b", 0.5, 0.5, 0], ["Rh", "1c", 0.5, 0.5, 0.5], ["Ir", "1d", 0, 0, 0.5], ["Ge", "2g", 0, 0.5, 0.6289], ["Ge", "2g", 0, 0.5, 0.8728]], "relaxed_in": "r²SCAN", "starting_structure": "a guess, made by putting other elements into another crystal's structure, and relaxing or resizing it with learned potentials"}, "ground_state": {"method": "r²SCAN", "program": "dft", "energy_above_hull_meV_per_atom": 1, "magnetic_order": "none"}, "notes_on_the_results": {"notes": ["At Ir, a coarser mesh of k-points changes the gradient by 6%.", "By Löwdin's projections in the DFT code, Ir's d orbitals hold 8.09 electrons, and dxy + dx²−y² − (dxz + dyz)/2 − dz² is −0.10, with z along the axis of Vzz. These counts move charge from anions to cations, so they compare only between sites with like neighbours, and to about 0.03 electron. A positive imbalance makes Vzz more positive, but uneven p orbitals, which aren't counted, often outweigh it.", "The gradient at Ir is less sure than the known error says.", "At Y, Rh1, Rh2, Rh3, Ge1 and Ge2, a coarser mesh of k-points may change the gradient by up to a quarter, or by 0.04 × 10²¹ V/m² where it is small."]}, "run_times": {"this_property": ["r²SCAN single point with electric field gradients (10 atoms, 2,250 k-points): 1.8 min on 4 vCPUs (Intel Xeon).", "r²SCAN single point with electric field gradients on a coarser k-mesh as a check (10 atoms, 1,024 k-points): 91 s on 4 vCPUs (Intel Xeon).", "r²SCAN single point (10 atoms, 486 k-points): 44 s on 4 vCPUs (AMD EPYC).", "Together these used 16 vCPU-minutes."]}}